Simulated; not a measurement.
{"formula": "LaZrNi8B2", "space_group": "P6/mmm", "property": "electric field gradients and quadrupole couplings", "method": {"name": "r²SCAN", "program": "our DFT code", "known_error": "In our tests on 74 crystals, 83 quadrupole couplings of various elements lay typically 10% from the measured ones, and within 25% four times in five, though small ones can be far off."}, "notes": ["The gradients are for atoms at rest. Vzz is the tensor's principal value of largest size. A coupling is the size of eQVzz/h, for the isotope's tabulated quadrupole moment Q (Stone, IAEA, INDC(NDS)-0833, 2021). A site's number counts its element's sites in the structure's order."], "caution": "Some of these results are doubtful; see the notes after them.", "values": {"sites": {"La": {"Vzz_1e21_V_per_m2": 3.78, "asymmetry": 0.0, "isotope": "139La", "quadrupole_coupling_size_MHz": 18.9, "highest_NQR_line_MHz": 4.04}, "Zr": {"Vzz_1e21_V_per_m2": 6.49, "asymmetry": 0.0, "isotope": "91Zr", "quadrupole_coupling_size_MHz": 27.6, "highest_NQR_line_MHz": 8.29}, "Ni1": {"Vzz_1e21_V_per_m2": -2.03, "asymmetry": 0.0, "isotope": "61Ni", "quadrupole_coupling_size_MHz": 7.97, "highest_NQR_line_MHz": 3.98}, "Ni2": {"Vzz_1e21_V_per_m2": -3.55, "asymmetry": 0.15, "isotope": "61Ni", "quadrupole_coupling_size_MHz": 13.9, "highest_NQR_line_MHz": 6.97}, "B": {"Vzz_1e21_V_per_m2": -0.59, "asymmetry": 0.0, "Vzz_axis": "along c", "isotope": "11B", "quadrupole_coupling_size_MHz": 0.582, "highest_NQR_line_MHz": 0.291}}}, "structure": {"cell": {"a": 4.925, "c": 6.956}, "sites": [["La", "1a", 0, 0, 0], ["Zr", "1b", 0, 0, 0.5], ["Ni", "2c", "1/3", "2/3", 0], ["Ni", "6i", 0.5, 0, 0.2977], ["B", "2d", "1/3", "2/3", 0.5]], "relaxed_in": "r²SCAN", "starting_structure": "a calculated one, made by putting other elements into a structure from the Materials Project or the Crystallography Open Database and relaxing it with the learned potential PET-OMat"}, "ground_state": {"method": "r²SCAN", "program": "our DFT code", "energy_above_hull_meV_per_atom": 11, "magnetic_order": "none"}, "notes_on_the_results": {"notes": ["By Löwdin's projections, B's p orbital along the axis of Vzz holds 1.03 electrons, and the two across it 0.93 each on average. These counts move charge from anions to cations, so they compare only between sites with like neighbours, and to about 0.03 electron. In our tests an imbalance of under 0.2 electron followed the gradient poorly.", "The gradient at Ni1 and Ni2 is less sure than the known error says. In our repeats of gradients over 0.3 × 10²¹ V/m² that passed our other checks, our DFT code's and VASP's sizes differed by over a quarter at 17 of 48 sites of Ni and 12 of 44 of Ir, against 4% of all others.", "At La, Zr, Ni1 and Ni2, a coarser mesh of k-points may change the gradient by up to a quarter, or by 0.04 × 10²¹ V/m² where it is small."]}, "run_times": {"this_property": ["Our DFT code, r²SCAN single point with electric field gradients (12 atoms, 1,521 k-points): 11 s on 16 vCPUs (AMD EPYC).", "Our DFT code, r²SCAN single point with electric field gradients (12 atoms, 700 k-points): 20 s on 4 vCPUs (AMD EPYC).", "Our DFT code, r²SCAN single point (12 atoms, 700 k-points): 26 s on 4 vCPUs (AMD EPYC).", "Together these used 6.0 vCPU-minutes."]}}